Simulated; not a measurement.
{"formula": "C12H4F6", "space_group": "C2/c", "property": "Bader charges", "method": {"name": "r²SCAN+rVV10, with Bader's analysis of the density", "program": "our DFT code", "known_error": "In our tests on over 100 crystals, our DFT code's and VASP's mean charges of an element differed by 0.01 e in the median, and by about 0.3 e at most, in perchlorates, where our DFT code's match a calculation with all the electrons."}, "notes": ["Sites are numbered by element in the order of the structure's list, and are given only where an element's atoms differ by 0.05 e or more.", "A Bader charge is not an oxidation state: in a salt it's usually smaller, and in an alloy it also counts how the atoms share the space.", "Our own script averages the atoms' charges, and gives any maximum of the density on a bond between two like atoms of a non-metal or metalloid to those atoms.", "The remaining notes are on the crystal's structure and ground state.", "In a crystal of molecules, the gap in r²SCAN+rVV10 was typically 35 to 45% narrower than by G₀W₀ in our tests."], "structure": {"cell": {"a": 12.866, "b": 6.195, "c": 11.979, "beta": 110.64}, "sites": [["C", "8f", 0.0364, 0.0307, 0.2145], ["C", "8f", 0.0368, 0.197, 0.1362], ["C", "8f", 0.1014, 0.1977, 0.0654], ["C", "8f", 0.1082, 0.1405, 0.7184], ["C", "8f", 0.1678, 0.0187, 0.0729], ["C", "8f", 0.1744, 0.1524, 0.6494], ["H", "8f", 0.097, 0.328, 0.0039], ["H", "8f", 0.2281, 0.2893, 0.6545], ["F", "8f", 0.0332, 0.3623, 0.3744], ["F", "8f", 0.1131, 0.3032, 0.7934], ["F", "8f", 0.2276, 0.0086, 0.0011]], "relaxed_in": "r²SCAN+rVV10", "starting_structure": "a measured one from the Crystallography Open Database"}, "values": {"mean_charges_e": {"C": 0.3, "H": 0.13, "F": -0.68}, "charges_of_unlike_sites_e": {"C1": 0.08, "C2": 0.52, "C3": 0.07, "C4": 0.53, "C5": 0.52, "C6": 0.06}, "mean_basin_volumes_Å3": {"C": 9.3, "H": 6.0, "F": 14.5}}, "ground_state": {"method": "r²SCAN+rVV10", "program": "our DFT code", "energy_above_hull_meV_per_atom": 293, "magnetic_order": "none"}, "notes_on_the_results": {"notes": ["The remaining notes are on the crystal's structure and ground state.", "Its volume ends 5% smaller than in the measured structure from which it began. The calculation leaves out thermal and zero-point expansion."]}, "run_times": {"this_property": ["Our DFT code, r²SCAN+rVV10 single point with Bader charges (44 atoms, 100 k-points): 36 s on 16 vCPUs (Intel Xeon)."]}}